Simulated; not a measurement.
{"formula": "ScZrNiSi2", "space_group": "C2/m", "property": "relaxed structure and formation energy", "method": {"name": "r²SCAN", "program": "dft", "known_error": "On alloys and other crystals with few anions or none in our tests, it missed measured formation enthalpies by 0.05 eV per atom and volumes by 1.5% on average. Its competing phases and elements may have used any of our builds. Put on one zero, their energies agreed within 0.13 meV per atom in nine of ten, but about one magnetic run in fifty ended in another state."}, "notes": ["A learned potential took the relaxation's first steps, and DFT finished it. No distortion of lower symmetry was looked for, except any that an order of spins or orbitals brings, so the crystal may be unstable against one.", "The hull is built from a list of measured and predicted phases of these elements, in the same method. Most of those were relaxed by a learned potential and then loosely by DFT, which in a few left the potential's cell as it was.", "In our tests the cohesive energies of 22 transition metals missed by 0.4 eV per atom on average, and a compound carries its elements' errors in proportion.", "The states at the Fermi level are averaged over about 0.1 eV.", "A label such as Si1 counts that element's sites, in the structure's order.", "Our list of phases has no other structure of this formula, so none was compared."], "structure": {"cell": {"a": 9.735, "b": 3.938, "c": 9.436, "beta": 117.95}, "sites": [["Sc", "4i", -0.0001, 0, 0.1737], ["Zr", "4i", 0.186, 0, 0.6001], ["Ni", "4i", 0.2776, 0, 0.1418], ["Si", "4i", 0.3541, 0, 0.9341], ["Si", "4i", 0.4841, 0, 0.6215]], "relaxed_in": "r²SCAN", "before_relaxation": {"source": "a calculated one from the Open Quantum Materials Database", "space_group": "C2/m", "cell": {"a": 9.773, "b": 3.945, "c": 9.447, "beta": 117.9}, "sites": [["Sc", "4i", 0, 0, 0.1743], ["Zr", "4i", 0.1862, 0, 0.6002], ["Ni", "4i", 0.2781, 0, 0.1416], ["Si", "4i", 0.356, 0, 0.9336], ["Si", "4i", 0.4826, 0, 0.6207]]}}, "values": {"formation_energy_eV_per_atom": -0.94, "energy_above_hull_meV_per_atom": 0, "cohesive_energy_eV_per_atom": 5.68, "band_gap_eV": 0.0, "states_at_fermi_level_per_eV_per_atom": 0.43, "unenhanced_sommerfeld_coefficient_mJ_per_K2_per_mol_of_atoms": 1.02, "density_g_per_cm3": 5.22, "volume_Å3_per_atom": 15.98, "magnetic_order": "none", "dimensions_of_bonding": 3, "is_polar": false, "nearest_neighbours_Å": {"Ni–Si": 2.27, "Sc–Si": 2.71, "Zr–Si": 2.78}, "neighbours": {"Sc": "7 Si at 2.71 to 3.10 Å, 4 Ni (2 at 2.84, 1 at 2.86 and 1 at 2.94 Å), 1 Sc at 3.28 Å and 4 Zr (1 at 3.38, 2 at 3.42 and 1 at 3.56 Å)", "Zr": "6 Si at 2.78 to 2.86 Å, 2 Ni at 3.02 Å, 3 Zr (1 at 3.21 and 2 at 3.35 Å) and 4 Sc (1 at 3.38, 2 at 3.42 and 1 at 3.56 Å)", "Ni": "4 Si (2 at 2.27, 1 at 2.35 and 1 at 2.40 Å), 4 Sc (2 at 2.84, 1 at 2.86 and 1 at 2.94 Å) and 2 Zr at 3.02 Å", "Si1": "3 Ni (2 at 2.27 and 1 at 2.40 Å), 1 Si at 2.51 Å, 1 Zr at 2.79 Å and 5 Sc (2 at 2.83, 2 at 2.88 and 1 at 3.10 Å)", "Si2": "1 Ni at 2.35 Å, 1 Si at 2.45 Å, 2 Sc at 2.71 Å and 5 Zr (2 at 2.78, 1 at 2.81 and 2 at 2.86 Å)"}, "shortest_distances_of_other_pairs_Å": {"Ni–Ni": 3.16}, "lowest_mixture_of_other_formulas": [{"formula": "ScNiSi", "space_group": "Pnma", "share_of_atoms": 0.6, "formation_energy_eV_per_atom": -0.909, "structure_is_from": "the Materials Project"}, {"formula": "ZrSi", "space_group": "Cmcm", "share_of_atoms": 0.4, "formation_energy_eV_per_atom": -0.98, "structure_is_from": "the Materials Project"}], "energy_above_that_mixture_meV_per_atom": -2}, "notes_on_the_results": {"notes": ["The formation energy is relative to hcp Sc (ferromagnetic in r²SCAN, unlike the real metal; the moments lower that metal by about 40 meV per Sc atom), ω-Zr (lower in r²SCAN than its usual form), ferromagnetic fcc Ni and diamond Si.", "The relaxed crystal is itself among the listed phases, one from OQMD.", "No lower state came from starting with parallel or opposed spins."]}, "run_times": {"relaxation_and_ground_state": ["The learned potential PET-OMat, first guess at the structure, which DFT may not use (10 atoms): 10 s on 4 vCPUs (AMD EPYC).", "r²SCAN single point, 5 runs (10 atoms): from 14 s (240 k-points, light settings) to 18 s (64 k-points, spin-polarised) on 4 vCPUs (AMD EPYC), summing to 74 s.", "r²SCAN single point, 9 runs: from 9 s (10 atoms, 240 k-points, spin-polarised, light settings) to 26 s (20 atoms, 120 k-points, spin-polarised, light settings) on 16 vCPUs, summing to 2.2 min.", "r²SCAN relaxation (10 atoms, 288 k-points, 6 steps): 14 s on 16 vCPUs (AMD EPYC).", "r²SCAN single point with band energies (10 atoms, 300 k-points, bands at 432 k-points): 15 s on 16 vCPUs (AMD EPYC).", "Together these used 48 vCPU-minutes."]}}